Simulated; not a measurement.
{"formula": "AgSn5", "space_group": "Cmmm", "property": "relaxed structure and formation energy", "method": {"name": "r²SCAN", "program": "dft", "known_error": "On alloys and other crystals with few anions or none in our tests, it missed measured formation enthalpies by 0.05 eV per atom and volumes by 1.5% on average. Its competing phases and elements may have used any of our builds. Put on one zero, their energies agreed within 0.13 meV per atom in nine of ten, but about one magnetic run in fifty ended in another state."}, "notes": ["A learned potential took the relaxation's first steps, and DFT finished it. No distortion of lower symmetry was looked for, except any that an order of spins or orbitals brings, so the crystal may be unstable against one.", "The values with spin–orbit coupling rest on a further run, with no atom moved. All the others leave it out.", "The hull is built from a list of measured and predicted phases of these elements, in the same method. Most of those were relaxed by a learned potential and then loosely by DFT, which in a few left the potential's cell as it was.", "In our tests the cohesive energies of 22 transition metals missed by 0.4 eV per atom on average, and a compound carries its elements' errors in proportion.", "The states at the Fermi level are averaged over about 0.1 eV.", "A label such as Sn1 counts that element's sites, in the structure's order.", "The formation energy is relative to fcc Ag and grey Sn.", "Our list of phases has no other structure of this formula, so none was compared.", "r²SCAN puts grey tin, the reference for Sn, about 0.1 eV per atom too far below white tin, the metal (against the real difference in Mehl et al., arXiv:2010.07168). So a metal's formation energy can be about 0.1 eV too high for each Sn atom, as our fit to measured intermetallics also finds, with a wide scatter. That changes its energy above the hull only where elemental Sn is a competing phase."], "values": {"formation_energy_eV_per_atom": 0.239, "energy_above_hull_meV_per_atom": 239, "cohesive_energy_eV_per_atom": 2.96, "band_gap_eV": 0.0, "states_at_fermi_level_per_eV_per_atom": 0.5, "unenhanced_sommerfeld_coefficient_mJ_per_K2_per_mol_of_atoms": 1.18, "density_g_per_cm3": 7.5, "volume_Å3_per_atom": 25.9, "magnetic_order": "none", "formation_energy_with_spin_orbit_eV_per_atom": 0.245, "band_gap_with_spin_orbit_eV": 0.0, "states_at_fermi_level_with_spin_orbit_per_eV_per_atom": 0.5, "dimensions_of_bonding": 3, "is_polar": false, "nearest_neighbours_Å": {"Ag–Sn": 3.12, "Sn–Sn": 3.15}, "neighbours": {"Ag": "12 Sn (4 at 3.12, 4 at 3.15 and 4 at 3.57 Å) [cuboctahedron]", "Sn1": "4 Ag at 3.12 Å and 8 Sn (4 at 3.23 and 4 at 3.50 Å) [cuboctahedron]", "Sn2": "10 Sn at 3.15 to 3.63 Å and 2 Ag at 3.57 Å [distorted cuboctahedron]", "Sn3": "2 Ag at 3.15 Å and 8 Sn (4 at 3.15, 2 at 3.23 and 2 at 3.63 Å)"}, "lowest_mixture_of_other_formulas": [{"formula": "Sn", "share_of_atoms": 0.833}, {"formula": "Ag", "share_of_atoms": 0.167}], "energy_above_that_mixture_meV_per_atom": 239}, "structure": {"cell": {"a": 4.526, "b": 15.999, "c": 4.292}, "sites": [["Ag", "2a", 0, 0, 0], ["Sn", "2c", 0.5, 0, 0.5], ["Sn", "4i", 0, 0.3272, 0], ["Sn", "4j", 0, 0.144, 0.5]], "relaxed_in": "r²SCAN", "before_relaxation": {"source": "a calculated one from the Alexandria database", "space_group": "Cmmm", "cell": {"a": 4.749, "b": 14.923, "c": 4.403}, "sites": [["Ag", "2a", 0, 0, 0], ["Sn", "2c", 0.5, 0, 0.5], ["Sn", "4i", 0, 0.3347, 0], ["Sn", "4j", 0, 0.155, 0.5]]}}, "notes_on_the_results": {"notes": ["No moments survive from a start with parallel spins."]}, "run_times": {"relaxation_and_ground_state": ["The learned potential PET-MAD, first guess at the structure, which DFT may not use (6 atoms): 12 s on 4 vCPUs (AMD EPYC).", "r²SCAN single point, 3 runs (6 atoms): from 7 s (224 k-points, spin-polarised, light settings) to 9 s (75 k-points, spin-polarised) on 4 vCPUs, summing to 23 s.", "r²SCAN relaxation (6 atoms, 280 k-points, 12 steps): 4 s on one H100 GPU.", "r²SCAN relaxation, 2 runs (6 atoms): 16 s (280 k-points, 2 steps) and 42 s (576 k-points, 12 steps) on 4 vCPUs.", "r²SCAN single point with band energies (6 atoms, 270 k-points, bands at 262 k-points): 3 s on one H100 GPU.", "r²SCAN single point with density of states (6 atoms, 189 k-points, 1,512-point k-mesh for the density of states): 12 s on 4 vCPUs (AMD EPYC 9R45).", "r²SCAN+SOC single point with density of states (6 atoms, 189 k-points, 1,512-point k-mesh for the density of states): 77 s on 16 vCPUs (Intel Xeon).", "Together these used 28 vCPU-minutes and 7 s of an H100."]}}